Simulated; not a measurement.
{"formula": "Mg3Au2In", "space_group": "Pmc2_1", "property": "Mössbauer parameters", "of": {"nucleus": "197Au"}, "method": {"name": "r²SCAN", "program": "dft", "known_error": "Those of linear gold(I) were 11 to 38% too small, and those of square-planar gold(III) up to 1.9 mm/s off, most of all where the measured one is near zero."}, "notes": ["Spin–orbit coupling is left out, which can move the gradients at and beside Au and In. In our tests it moved some heavy elements' by next to nothing, and Bi's in Bi₂Se₃ by over half.", "The line was fitted to shifts from −1.47 to +2.45 mm/s, so one outside that range may be further off."], "caution": "Some of these results are doubtful; see the notes after them.", "values": {"sites": {"Au1": {"isomer_shift_mm_per_s": null, "quadrupole_splitting_mm_per_s": 1.09, "Vzz_1e21_V_per_m2": 10.3, "asymmetry": 0.02, "Vzz_axis": "at 26° to its shortest bond (to Mg)"}, "Au2": {"isomer_shift_mm_per_s": null, "quadrupole_splitting_mm_per_s": 1.32, "Vzz_1e21_V_per_m2": 12.4, "asymmetry": 0.13, "Vzz_axis": "along c"}}}, "structure": {"cell": {"a": 4.413, "b": 8.593, "c": 6.196}, "sites": [["Mg", "2a", 0, 0.0539, 0], ["Mg", "2a", 0, 0.304, 0.3819], ["Mg", "2b", 0.5, 0.1938, 0.709], ["Au", "2a", 0, 0.3688, 0.8103], ["Au", "2b", 0.5, 0.1169, 0.2805], ["In", "2b", 0.5, 0.4333, 0.1018]], "relaxed_in": "r²SCAN", "starting_structure": "a calculated one from the Alexandria database"}, "ground_state": {"method": "r²SCAN", "program": "dft", "energy_above_hull_meV_per_atom": 32, "magnetic_order": "none"}, "notes_on_the_results": {"notes": ["The parameters are for atoms at rest. Velocities are for the γ ray of 77.3 keV. The splitting has the sign of eQVzz, for the ground level's tabulated quadrupole moment Q of +547 mb (Stone, IAEA, INDC(NDS)-0833, 2021). A site's number counts its element's sites in the structure's order.", "At Au1 the isomer shift comes out as +5.50 mm/s.", "At Au2 the isomer shift comes out as +5.45 mm/s.", "At Au2, a coarser mesh of k-points changes the quadrupole splitting by 0.11 mm/s.", "By Löwdin's projections in the DFT code, Au1's d orbitals hold 9.74 electrons, and dxy + dx²−y² − (dxz + dyz)/2 − dz² is 0.00, with z along the axis of Vzz; Au2's d orbitals hold 9.80 electrons, and dxy + dx²−y² − (dxz + dyz)/2 − dz² is −0.02, with z along the axis of Vzz. These counts move charge from anions to cations, so they compare only between sites with like neighbours, and to about 0.03 electron. A positive imbalance makes Vzz more positive, but uneven p orbitals, which aren't counted, often outweigh it.", "The isomer shift is against a source in Pt, from the density at the nucleus by a straight line that is fitted to the measured shifts of 12 sites. It misses those by nearly a fifth of their range, so the shift isn't given as a value."]}, "run_times": {"this_property": ["r²SCAN single point with electric field gradients (12 atoms, 864 k-points): 71 s on 4 vCPUs (Intel Xeon).", "r²SCAN single point with electric field gradients on a coarser k-mesh as a check (12 atoms, 360 k-points): 40 s on 4 vCPUs (Intel Xeon).", "r²SCAN single point (12 atoms, 360 k-points): 1.8 min on 4 vCPUs (Intel Xeon).", "Together these used 15 vCPU-minutes."]}}